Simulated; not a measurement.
{"formula": "SrAl2Si2O8", "space_group": "P-3c1", "property": "Seebeck coefficient against doping and temperature", "of": {"carriers": "holes"}, "method": {"name": "Boltzmann equation at a constant relaxation time, on r²SCAN's bands with spin–orbit coupling", "program": "The DFT code and BoltzTraP2 26.3.1", "known_error": "In our only tests with gaps over 1 eV in r²SCAN, on three oxides and TiCoSb, whose gaps reach 2.2 eV, it fell short of all 14 measured coefficients, typically by a third. Our checks add no k-points between the lines that a note describes, so a value can occasionally be off by several times what they show, above all where many bands cross near an edge, as in a supercell."}, "notes": ["Each mass is that of one parabolic band with as many holes and the same conductivity or Seebeck coefficient.", "The values without an axis are for grains of all orientations side by side.", "While one sign of carrier conducts, the coefficient depends on how the relaxation time changes with energy, and not on its length. The second set of values has scattering in proportion to the density of states, which in doped crystals missed measurements by more, nearly always falling short, and sometimes had the wrong sign.", "The highest power factor is sought among the dopings of 10¹⁷ to 10²¹ per cm³ that give the coefficient the carriers' own sign, and leave the Fermi level within 0.5 eV of the gap.", "Doping only moves the Fermi level in the static crystal's bands, which is crude at 10²¹ per cm³. Phonon drag and polarons are left out, and whether the crystal can be so doped or so heated isn't calculated.", "The remaining notes are on the crystal's structure and ground state.", "The gap in r²SCAN is typically 20 to 30% too narrow, by our tests."], "values": {"net_doping_per_cm3": [1e+18, 1e+19, 1e+20, 1e+21], "seebeck_coefficient_microvolt_per_K": {"300 K": [687, 488, 293, 115], "600 K": [770, 572, 374, 182], "900 K": [814, 616, 417, 221]}, "seebeck_coefficient_with_scattering_by_density_of_states_microvolt_per_K": {"300 K": [621, 424, 231, null], "600 K": [714, 515, 318, 127], "900 K": [767, 569, 371, 176]}, "seebeck_coefficient_by_axis_microvolt_per_K": {"a": {"300 K": [null, null, null, null], "600 K": [null, null, null, null], "900 K": [null, null, null, null]}, "c": {"300 K": [null, null, null, null], "600 K": [null, null, null, null], "900 K": [null, null, null, null]}}, "conductivity_over_relaxation_time_1e18_per_ohm_m_s": {"300 K": [null, null, null, null], "600 K": [null, null, null, null], "900 K": [null, null, null, null]}, "conductivity_over_relaxation_time_by_axis_1e18_per_ohm_m_s": {"a": {"300 K": [null, null, null, null], "600 K": [null, null, null, null], "900 K": [null, null, null, null]}, "c": {"300 K": [null, null, null, null], "600 K": [null, null, null, null], "900 K": [null, null, null, null]}}, "fermi_level_below_the_valence_band_top_eV": {"300 K": [-0.14, -0.08, -0.02, 0.06], "600 K": [-0.35, -0.23, -0.11, 0.02], "900 K": [-0.59, -0.41, -0.23, -0.05]}, "conductivity_mass_in_electron_masses": {"300 K": [null, null, null, null], "600 K": [null, null, null, null], "900 K": [null, null, null, null]}, "seebeck_mass_in_electron_masses": {"300 K": [4.5, 4.5, 4.5, 4.3], "600 K": [4.3, 4.3, 4.3, 4.1], "900 K": [4.0, 4.0, 4.0, 3.8]}, "highest_power_factor_over_relaxation_time_1e10_W_per_m_K2_s": {"300 K": null, "600 K": null, "900 K": null}, "doping_at_that_power_factor_per_cm3": {"300 K": null, "600 K": null, "900 K": null}, "seebeck_coefficient_at_that_power_factor_microvolt_per_K": {"300 K": null, "600 K": null, "900 K": null}, "gap_of_these_bands_eV": 5.43}, "structure": {"cell": {"a": 5.195, "c": 15.22}, "sites": [["Sr", "2b", 0, 0, 0], ["Al", "4d", "1/3", "2/3", 0.1446], ["Si", "4d", "1/3", "2/3", 0.3606], ["O", "4d", "1/3", "2/3", 0.2565], ["O", "12g", 0.0124, 0.41, 0.3993]], "relaxed_in": "r²SCAN", "starting_structure": "a calculated one from the Materials Project"}, "ground_state": {"method": "r²SCAN", "program": "dft", "energy_above_hull_meV_per_atom": 8, "magnetic_order": "none"}, "notes_on_the_results": {"notes": ["The bands have a gap of 5.43 eV, against a gap of 5.43 eV without spin–orbit coupling.", "The sums count the calculated bands' states within 1.2 eV of the band edges, with BoltzTraP2's limit on the Fermi function's argument (fd._FD_XMAX) set to 60. For the second set, our script finds the mean squared velocity at each energy in bins of 0.005 meV, on up to eight randomly shifted k-meshes.", "BoltzTraP2 interpolated the bands from 483 k-points that symmetry leaves distinct, and misses further points near the edges by about 1 meV. The crystal's lattice planes lie up to 15.2 Å apart, so each k-point near a band edge was put on a line of 16 across the zone, at right angles to those planes. As a check, the sums were repeated with lines of half as many, and with a Fourier series that is smoother from one line to the next, each time with other random shifts. That changes the given tables of Seebeck coefficients and conductivities by 4% or less, with a coefficient's size taken as at least 86 μV/K and at most 500. Any that it changes by over 5%, or doesn't give, is null, as is an axis's coefficient wherever its conductivity is. So is any mass or power factor that rests on one, or itself changes by over 10%, or whose best doping isn't settled.", "The remaining notes are on the crystal's structure and ground state.", "The crystal lies 8 meV per atom above another structure of this formula, one from OQMD in space group P2_1/c."]}, "run_times": {"this_property": ["r²SCAN+SOC single point with band energies, 3 runs (26 atoms, 36 k-points): from 22 s (bands at 19 k-points) to 37 s (bands at 23 k-points) on 16 vCPUs (Intel Xeon), summing to 90 s.", "r²SCAN+SOC single point with band energies, 2 runs (26 atoms, 36 k-points): 82 s (bands at 215 k-points) and 3.2 min (bands at 214 k-points) on 16 vCPUs (Intel Xeon).", "BoltzTraP2, band interpolation and Boltzmann transport, 3 runs (26 atoms, 14 bands): from 24 s to 34 s (both of those: 483 irreducible k-points) on 4 vCPUs (AMD EPYC), summing to 83 s.", "Together these used 1.7 vCPU-hours."]}}